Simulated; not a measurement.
{"formula": "CaY2O4", "space_group": "Cmcm", "property": "point defect", "of": {"defect": "Ca on Y's site"}, "method": {"name": "r²SCAN supercell at one k-point, searched from several starting structures in PBEsol, relaxed in VASP, given its energies by single points in our DFT code, corrected for its size, and set against HSE06's band edges", "program": "VASP 6.6.1 for the supercells' structures, with our DFT code for their energies, our DFT code for the band edges and the permittivity, and pydefect 0.10.1 for the correction", "known_error": "This sort of defect wasn't checked systematically, but donors' levels deeper than 0.1 eV were 0.4 eV from measured ones on average, and anion vacancies' 0.6 eV, and localised holes were up to 0.8 eV too deep; formation energies were 0.5 eV off for Schottky and Frenkel pairs, nearly all in halides, and a like calculation of neutral oxygen vacancies was 0.8 eV off. All those tests but the oxygen vacancies' had VASP's energies for the supercells, and not our DFT code's. The cells weren't relaxed again in our DFT code, which would usually change the energies only slightly. A capture's relaxation and emission peak are more sensitive to that."}, "notes": ["Charges from +3 to −1 were calculated, in a supercell of 70 atoms whose images lie 9.9 Å apart. There, at one mean-value k-point, away from Γ, VASP relaxed 15 defect structures with PBEsol, and then, with r²SCAN, the best at each charge that the defect held. A relaxation stops, often at its first step in the second functional, once it is predicted to gain under 4 meV more in the first or 8 meV in the second, and that gain is counted. One that runs out of steps may have up to 50 meV left. The size correction (after Kumagai and Oba) uses a static permittivity of 17 to 45 by axis.", "The remaining notes are on the crystal's structure and ground state.", "The gap in r²SCAN is typically 20 to 30% too narrow, by our tests."], "caution": "Some of these results are doubtful; see the notes after them.", "values": {"host_band_gap_eV": 4.72, "stable_charges": [0, -1], "further_charges_may_be_stable": true, "transition_levels": [{"charges": "0/-1", "above_valence_band_eV": 0.96, "below_conduction_band_eV": 3.76, "kind": "hole localised at the defect"}], "formation_energy_with_fermi_level_at_valence_band_top_eV": {"+1": null, "0": 1.18, "-1": 2.14}, "formation_energy_with_fermi_level_in_mid_gap_eV": -0.22, "growth_for_these_energies": {"favours_the_defect": "most", "chemical_potentials_from_elements_at_0_K_eV": {"Ca": -5.34, "Y": -8.03}, "in_equilibrium_with": ["the phases into which the crystal would decompose, in its place", "O₂ gas at 1000 K and 1 bar", "solid CaO from the Materials Project", "solid Y₂O₃ from the Materials Project"]}, "opposite_growth": {"chemical_potentials_from_elements_at_0_K_eV": {"Ca": 0.0, "Y": -0.02}, "in_equilibrium_with": ["the phases into which the crystal would decompose, in its place", "elemental Ca", "solid CaO from the Materials Project", "solid Y₂O₃ from the Materials Project"], "adds_to_formation_energy_eV": 2.67}, "unpaired_electrons": {"0": 1, "-1": 0}, "capture_of_a_carrier": {"charge_before": 0, "captures": "electron", "zero_phonon_line_eV": 3.76, "relaxation_energy_eV": 1.18, "mean_phonon_energy_meV": 51, "huang_rhys_factor": 23.1, "classical_barrier_to_nonradiative_capture_eV": 1.41, "emission_peak_if_radiative_eV": 2.58, "emission_width_at_300_K_eV": 0.66}}, "structure": {"cell": {"a": 3.299, "b": 10.991, "c": 10.884}, "sites": [["Ca", "4c", 0, 0.1122, 0.25], ["Y", "8f", 0, 0.3677, 0.0745], ["O", "4a", 0, 0, 0], ["O", "4c", 0, 0.4673, 0.25], ["O", "8f", 0, 0.2673, 0.6133]], "relaxed_in": "r²SCAN", "starting_structure": "a calculated one from the Materials Project"}, "ground_state": {"method": "r²SCAN", "program": "our DFT code", "energy_above_hull_meV_per_atom": 74, "magnetic_order": "none"}, "notes_on_the_results": {"notes": ["Aligned by the mean electrostatic potential, HSE06's valence-band top lies 0.74 eV below r²SCAN's, and its conduction-band bottom 0.28 eV above r²SCAN's, whose gap is 3.70 eV with the supercell's settings. Unless it is said below, a deep level stays put while those edges move, so its depth changes by that edge's shift.", "The formation energies and levels are from single points in our DFT code with r²SCAN, at the same k-point, on the structures that VASP relaxed: the perfect cell's and the defect's at charges of +2, +1, 0 and −1, and also as the trapped hole distorts it. The elements' energies are our DFT code's too, as the chemical potentials are. The structures, the spins, the orbitals that decide which states count and the relaxation that follows a capture are VASP's. So are r²SCAN's own gap and band edges above, and the energy by which the perfect crystal traps a carrier, which therefore compares only roughly with the energies here.", "At the level (0/−1) the hole is localised on a single O (one with 3 Ca and 2 Y neighbours). Its energy is taken from the orbital that it empties, in the distorted cell with that orbital filled, since r²SCAN would spread it out, and moves with the valence-band top from r²SCAN to HSE06. It isn't known whether the defect can turn positive, since no starting structure put a second hole into the first one's distortion.", "At a charge of −1, it has 6 O at 2.26 to 2.42 Å, where Y had 6 O at 2.20 to 2.34 Å. At a charge of 0 the defect has the localised hole. 62% of its orbital is on one O, with 20% on another O nearby. The first O's 2 bonds to Y, of 2.23 Å, lengthen by 0.15 Å, and its 3 bonds to Ca, of 2.39 to 2.55 Å, change by between −0.04 and +0.24 Å.", "At a charge of +1 it or the atoms near it can rearrange, but the best such structure that was found didn't come out stable: it has 6 O at 2.20 to 2.41 Å, where Y had 6 O at 2.20 to 2.34 Å, and lies 0.4 Å off the site, and one O atom has moved 1.5 Å off its site, and two O have formed a bond of 1.52 Å.", "These energies put the crystal 74 meV per atom above its competing phases of other formulas, so it is taken as level with them, which narrows the chemical potentials' range or fixes them.", "At a charge of 0 the defect can capture an electron from the conduction-band bottom, which frees 3.76 eV. The atoms then move, by 2.1 amu^½ Å in mass-weighted distance, and give 1.18 eV to phonons, so the emission peaks at 2.58 eV. Of that relaxation, 0.39 eV is the correction for the cell's size, mostly for the ions' polarisation beyond it. The motion and its forces are only those within the cell. By the forces that set off that motion, the phonons' mean energy is 51 meV, and so the Huang–Rhys factor is 23. That makes the band 0.58 eV wide at half its height in the cold, and 0.66 eV at 300 K. The two states' parabolas cross 1.4 eV up, which is the classical barrier to capture without light. Any error in HSE06's gap passes into these energies. Stiff modes rule the phonons' mean energy, so the Huang–Rhys factor is a lower bound. In our tests in GaN, this method's emission peaks were 0.15 to 0.9 eV too low.", "At a charge of +2, r²SCAN's own state would be stable. It is left out, since this method can't put a further hole's energy on the same footing as the trapped first one's, so the defect may well turn positive.", "A state at a charge of +2 isn't counted, since this method can't put a further, loosely held hole on the same footing as the trapped first one.", "By this method a hole also traps itself in the perfect crystal, by 0.55 eV, so no more than the rest of its depth binds it to the defect.", "O₂ is taken as no richer than at 1000 K and 1 bar, and all else is at 0 K. With the Fermi level less than 2.58 eV below the conduction-band bottom its energy is below zero, so it would form until it had pushed the Fermi level back. No growth is in equilibrium with so unstable a crystal. Its own atoms' chemical potentials are on average 0.07 eV higher than those that are used, and one element's may be many times that, which would shift the formation energies, but not the levels.", "Only the nearest neighbours are listed, so longer bonds may be left out. HSE06 often makes so wide a gap too narrow, by a few tenths of an eV or, in the widest, by over 2 eV, so levels may lie further from one edge or both than is given, and one just inside the true gap may be missed. The edges' error also passes into the formation energies of charged states, and of those with a shallow or localised carrier.", "With two or more holes, this defect may have a lower structure than the search found, since two O atoms can then bond, and not every pair was tried. So the values that this is likeliest to change aren't given, and the others are for the structures that were found.", "The remaining notes are on the crystal's structure and ground state.", "Another structure of this formula, one from the Materials Project in space group Fd-3m, lies 17 meV per atom below the crystal."]}, "run_times": {"this_property": ["Our DFT code, r²SCAN single point (14 atoms, 81 k-points): 7 s on 4 vCPUs (AMD EPYC).", "Our DFT code, HSE06 single point (14 atoms, 24 k-points): 10 s on 16 vCPUs (AMD EPYC).", "Our DFT code, r²SCAN single point with band energies (14 atoms, 96 k-points, bands at 4 k-points): 7 s on 4 vCPUs (AMD EPYC).", "Our DFT code, r²SCAN DFPT Γ-point phonons, permittivity and Born charges with their ground state (14 atoms, 81 k-points, further k-points of its own for the field's response): 35 s on 16 vCPUs (AMD EPYC).", "pydefect, finite-size charge corrections, 24 runs: 2 to 4 s each on 4 vCPUs, summing to 63 s.", "Our DFT code, r²SCAN single point, 6 runs (70 atoms, 1 k-point): from 39 s to 2.2 min (spin-polarised) on 4 vCPUs (Intel Xeon), summing to 7.0 min.", "Our DFT code, r²SCAN single point with band energies (14 atoms, 96 k-points, bands at 15 k-points): 25 s on 4 vCPUs (Intel Xeon).", "Its runs, timed or not, include those on the perfect crystal, and any on an element, but not those behind its hull of competing phases."]}}